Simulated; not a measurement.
{"formula": "Al2O3", "crystal": "Al2O3", "space_group": "R-3c", "property": "how much a point defect lowers the lattice thermal conductivity", "of": {"defect": "Nb on Al's site", "site": "12c (0, 0, 0.1482)", "charge": 2, "unpaired_electrons": 0, "guest's_distance_from_that_site_in_r²SCAN_Å": 0.06, "masses_amu": {"Nb": 92.9, "Al": 27.0}, "1e20_per_cm3_as_percent_of_the_atoms": 0.085}, "series": ["Defects on Al's site in Al2O3, at a charge of +2, as scatterers of heat", "Nb on Al's site in Al2O3, at each charge, as a scatterer of heat", "Nb on Al's site in different crystals, at a charge of +2, as a scatterer of heat"], "method": {"programs": "VASP 6.6.1 for the forces, phono3py 4.13 for three-phonon scattering and the Boltzmann equation, FourPhonon 1.3 for four-phonon scattering, and our own scripts for the sum over the three lowest branches, isotope scattering (by Tamura's formula), relaxations, force constants and T-matrix", "steps": ["The defect's spin and starting structure were taken from a separate search of ours in VASP, among several structures. By that search's energies in r²SCAN, set against HSE06's band edges, this is its stable charge for Fermi levels from 0 to 3.77 eV above the valence-band top, in a gap of 8.11 eV.", "It was relaxed in r²SCAN in supercells of 80 and 160 sites, and from r²SCAN's structure in HSE06 and in PBEsol in 80, each at that method's own lattice constants, in a uniform background charge. Its distances and stretching constants are given for the large supercell in r²SCAN, and for the small one in the other two.", "In each of those, force constants were calculated for the guest and its first neighbours, and for any far-moved or spin-bearing atoms and their neighbours, by moves of ±0.02 Å, with symmetry used for equivalent atoms. In r²SCAN's small supercell that was done for the nearest 11 atoms, out to about the second neighbours, and every method takes the outer ones' part from there. HSE06 and PBEsol take the change from the small supercell to the large one from r²SCAN. Further out, to about 8 Å, the change in the force constants comes from the defect's strain and the pure crystal's third-order constants.", "Each phonon's rate of scattering is the T-matrix's, which holds to all orders for one defect in an endless crystal (after Mingo and others, 2010). It's averaged over the defect's orientations, multiplied by the concentration, and added to the phonon's other rates. A rate that is given for a frequency is a weighted mean over the phonons within about 12% of it, each scaled to it as the fourth power (or within about 20% and as the square, for the pure crystal's). So near a sharp resonance it can be far from the rate at that very frequency. Mass and bonds interfere, so their separate parts don't add up to the whole. A resonance here is a frequency at which one scattering channel's phase shift rises through an odd multiple of π/2, where that channel scatters as strongly as it can. It may be sharp or very broad, and is counted only if the shift goes on by at least 0.1π before it falls back. The shifts are found with the crystal's spectrum smoothed over about 0.2% of its highest frequency, so a resonance that needs a sharper feature of that spectrum, such as a flat band's edge, isn't counted. In 200 tests on coarser grids of frequencies and wavevectors, 96% gave the same result within 3%. In the others the lowest resonance moved by up to 60%, or was found on only one grid.", "The pure crystal was relaxed in each method, at 0 K and with no thermal expansion. HSE06's was relaxed in r²SCAN with the hybrid's change in the forces and stress added, as found in a supercell of 80 atoms.", "Its harmonic force constants come from moving each atom by ±0.02 Å, in r²SCAN in a supercell of 160 atoms. HSE06's and PBEsol's are those, plus the method's own difference from r²SCAN in 80 atoms. Each supercell has one k-point, away from Γ, and a cutoff of 420 eV. The dipoles' long-range part has VASP's Born charges in PBEsol, and the electronic permittivity in r²SCAN from our DFT code. It's multiplied by 1.01 in HSE06 and 0.92 in PBEsol, as fitted to their distant force constants.", "Its third- and fourth-order constants were fitted to the forces in small, randomly shaken supercells, in r²SCAN and in PBEsol. HSE06 has no fit of its own. It takes r²SCAN's, with the third order multiplied by 0.99, the ratio of the two methods' cubic forces in one shaken supercell.", "The conductivity is the lattice's alone, with three-phonon, four-phonon and natural isotope scattering, and is a mean over directions unless one is named. Relaxation times were summed over a mesh of 2,535 wavevectors, except in the three lowest branches, which our own script summed over 6,000 distinct ones that crowd towards Γ. There the three- and four-phonon rates are interpolated, with the three-phonon ones near Γ calculated on meshes two and four times as fine. For longer waves than were calculated, both are taken to fall as the square of the frequency. What the full solution of the Boltzmann equation adds to the relaxation times' result was taken from a mesh of 441 wavevectors, and the tunnelling between branches was added."], "known_error": "This method missed our pass mark against measurements at 300 K. For 11 impurities that give few free carriers, r²SCAN's added thermal resistivity is typically off by a factor of 1.6, either way, where the mark was 1.5. The worst three are off by 2.5 to 3, and the conductivity itself typically by 22%. Of 21 pairs of their samples that differ clearly, 15 are in the right order. A twelfth impurity gave no result. No oxide is in that check. It's much worse for dopants that give free carriers. For five in Si, 3C-SiC and GaN, the measured added resistivity is typically four times r²SCAN's, and can be far more, probably because the carriers' own scattering is left out. So these values aren't those of a crystal with that many free carriers. The change in the force constants is cut off beyond the nearest atoms, in every method alike. Against r²SCAN's own forces for a frozen sound wave, on ten dopants, that put the bonds' part of the scattering off by about 10% in the middle of the acoustic band, and by a typical factor of 1.5 (2.7 at worst) at the lowest frequencies tested, either way. Against published calculations of 12 defects, r²SCAN's added resistivity is within 40% for nine. For three shallow dopants it's about two to four times smaller than theirs, which we haven't explained."}, "results": {"r²SCAN": {"mean_conductivity_at_300_K_without_free_carriers_W_per_m_K": {"pure": 38.8, "1e17 per cm³": 38.8, "1e18 per cm³": 38.6, "1e19 per cm³": 36.7, "1e20 per cm³": 27.8, "1e21 per cm³": 13.9}, "defects_per_cm3_that_lower_it_by": {"a tenth": 2.1e+19, "half": 3.7e+20}, "with_1e20_defects_per_cm3": {"fall_at_300_K_percent": 28, "added_thermal_resistivity_at_300_K_m_K_per_kW": 10, "conductivity_at_300_K_with_part_of_the_scattering_W_per_m_K": {"the change of mass alone": 31.5, "the change of the bonds alone": 31.7}, "other_conductivities_W_per_m_K": {"across c, at 300 K": {"pure": 38.9, "with_defects": 28.1}, "along c, at 300 K": {"pure": 38.7, "with_defects": 27.0}, "at 200 K": {"pure": 76.0, "with_defects": 45.0}, "at 400 K": {"pure": 26.5, "with_defects": 20.8}, "at 600 K": {"pure": 16.7, "with_defects": 14.3}, "with boundaries that limit free paths to 20 nm, at 300 K": {"pure": 13.3, "with_defects": 10.6}, "with boundaries that limit free paths to 100 nm, at 300 K": {"pure": 22.5, "with_defects": 16.0}, "with boundaries that limit free paths to 1000 nm, at 300 K": {"pure": 32.2, "with_defects": 22.0}}, "below_which_half_of_the_heat_is_carried_by_relaxation_times_at_300_K": {"frequency_THz": {"pure": 5.1}, "free_path_nm": {"pure": 53}}, "mean_scattering_rates_of_phonons_at_300_K_per_ns": {"2 THz": {"by_the_defects": 1.3, "by_their_mass_alone": 0.53, "by_their_bonds_alone": 0.53, "in_the_pure_crystal": 33}, "3 THz": {"by_the_defects": 13, "by_their_mass_alone": 4.0, "by_their_bonds_alone": 3.0, "in_the_pure_crystal": 75}, "4 THz": {"by_the_defects": 220, "by_their_mass_alone": 25, "by_their_bonds_alone": 12, "in_the_pure_crystal": 130}, "6 THz": {"by_the_defects": 130, "by_their_mass_alone": 210, "by_their_bonds_alone": 160, "in_the_pure_crystal": 260}, "8 THz": {"by_the_defects": 140, "by_their_mass_alone": 84, "by_their_bonds_alone": 150, "in_the_pure_crystal": 360}, "12 THz": {"by_the_defects": 180, "by_their_mass_alone": 42, "by_their_bonds_alone": 170, "in_the_pure_crystal": 350}}}, "lowest_resonance": {"frequency_THz": 4.4}, "the_guest's_neighbours": [{"to": "3 O", "distance_Å": 1.89, "stretching_constant_eV_per_Å2": 18.7}, {"to": "3 O", "distance_Å": 2.05, "stretching_constant_eV_per_Å2": 6.1}], "Al's_neighbours_in_the_pure_crystal": [{"to": "3 O", "distance_Å": 1.85, "stretching_constant_eV_per_Å2": 6.7}, {"to": "3 O", "distance_Å": 1.97, "stretching_constant_eV_per_Å2": 1.5}], "principal_stiffnesses_against_moving_that_atom_alone_eV_per_Å2": {"Nb": [30.6, 39.6, 39.6], "Al in the pure crystal": [20.3, 23.0, 23.0]}}, "HSE06": {"mean_conductivity_at_300_K_without_free_carriers_W_per_m_K": {"pure": 36.7, "1e17 per cm³": 36.7, "1e18 per cm³": 36.5, "1e19 per cm³": 34.8, "1e20 per cm³": 26.7, "1e21 per cm³": 13.6}, "defects_per_cm3_that_lower_it_by": {"a tenth": 2.3e+19, "half": 4e+20}, "with_1e20_defects_per_cm3": {"fall_at_300_K_percent": 27, "added_thermal_resistivity_at_300_K_m_K_per_kW": 10, "conductivity_at_300_K_with_part_of_the_scattering_W_per_m_K": {"the change of mass alone": 30.0, "the change of the bonds alone": 30.5}, "other_conductivities_W_per_m_K": {"across c, at 300 K": {"pure": 36.7, "with_defects": 27.0}, "along c, at 300 K": {"pure": 36.6, "with_defects": 26.0}, "at 200 K": {"pure": 71.3, "with_defects": 43.2}, "at 400 K": {"pure": 25.2, "with_defects": 20.0}, "at 600 K": {"pure": 15.9, "with_defects": 13.8}, "with boundaries that limit free paths to 20 nm, at 300 K": {"pure": 12.9, "with_defects": 10.3}, "with boundaries that limit free paths to 100 nm, at 300 K": {"pure": 21.5, "with_defects": 15.4}, "with boundaries that limit free paths to 1000 nm, at 300 K": {"pure": 30.5, "with_defects": 21.3}}, "below_which_half_of_the_heat_is_carried_by_relaxation_times_at_300_K": {"frequency_THz": {"pure": 5.1}, "free_path_nm": {"pure": 51}}, "mean_scattering_rates_of_phonons_at_300_K_per_ns": {"2 THz": {"by_the_defects": 1.3, "by_their_mass_alone": 0.55, "by_their_bonds_alone": 0.53, "in_the_pure_crystal": 35}, "3 THz": {"by_the_defects": 13, "by_their_mass_alone": 4.2, "by_their_bonds_alone": 3.0, "in_the_pure_crystal": 80}, "4 THz": {"by_the_defects": 190, "by_their_mass_alone": 27, "by_their_bonds_alone": 12, "in_the_pure_crystal": 140}, "6 THz": {"by_the_defects": 140, "by_their_mass_alone": 200, "by_their_bonds_alone": 150, "in_the_pure_crystal": 280}, "8 THz": {"by_the_defects": 140, "by_their_mass_alone": 81, "by_their_bonds_alone": 150, "in_the_pure_crystal": 380}, "12 THz": {"by_the_defects": 180, "by_their_mass_alone": 40, "by_their_bonds_alone": 170, "in_the_pure_crystal": 380}}}, "lowest_resonance": {"frequency_THz": 4.5}, "the_guest's_neighbours": [{"to": "3 O", "distance_Å": 1.88, "stretching_constant_eV_per_Å2": 18.5}, {"to": "3 O", "distance_Å": 2.04, "stretching_constant_eV_per_Å2": 5.8}], "Al's_neighbours_in_the_pure_crystal": [{"to": "3 O", "distance_Å": 1.85, "stretching_constant_eV_per_Å2": 6.4}, {"to": "3 O", "distance_Å": 1.97, "stretching_constant_eV_per_Å2": 1.4}], "principal_stiffnesses_against_moving_that_atom_alone_eV_per_Å2": {"Nb": [32.0, 40.3, 40.3], "Al in the pure crystal": [19.9, 22.7, 22.7]}}, "PBEsol": {"mean_conductivity_at_300_K_without_free_carriers_W_per_m_K": {"pure": 35.9, "1e17 per cm³": 35.9, "1e18 per cm³": 35.7, "1e19 per cm³": 34.0, "1e20 per cm³": 25.9, "1e21 per cm³": 13.0}, "defects_per_cm3_that_lower_it_by": {"a tenth": 2.1e+19, "half": 3.9e+20}, "with_1e20_defects_per_cm3": {"fall_at_300_K_percent": 28, "added_thermal_resistivity_at_300_K_m_K_per_kW": 11, "conductivity_at_300_K_with_part_of_the_scattering_W_per_m_K": {"the change of mass alone": 29.3, "the change of the bonds alone": 29.4}, "other_conductivities_W_per_m_K": {"across c, at 300 K": {"pure": 36.1, "with_defects": 26.4}, "along c, at 300 K": {"pure": 35.5, "with_defects": 25.0}, "at 200 K": {"pure": 69.5, "with_defects": 41.7}, "at 400 K": {"pure": 24.7, "with_defects": 19.5}, "at 600 K": {"pure": 15.6, "with_defects": 13.4}, "with boundaries that limit free paths to 20 nm, at 300 K": {"pure": 12.7, "with_defects": 10.1}, "with boundaries that limit free paths to 100 nm, at 300 K": {"pure": 21.2, "with_defects": 15.2}, "with boundaries that limit free paths to 1000 nm, at 300 K": {"pure": 29.9, "with_defects": 20.7}}, "below_which_half_of_the_heat_is_carried_by_relaxation_times_at_300_K": {"frequency_THz": {"pure": 5.0}, "free_path_nm": {"pure": 49}}, "mean_scattering_rates_of_phonons_at_300_K_per_ns": {"2 THz": {"by_the_defects": 1.5, "by_their_mass_alone": 0.61, "by_their_bonds_alone": 0.57, "in_the_pure_crystal": 36}, "3 THz": {"by_the_defects": 18, "by_their_mass_alone": 4.8, "by_their_bonds_alone": 3.3, "in_the_pure_crystal": 81}, "4 THz": {"by_the_defects": 320, "by_their_mass_alone": 32, "by_their_bonds_alone": 13, "in_the_pure_crystal": 140}, "6 THz": {"by_the_defects": 120, "by_their_mass_alone": 170, "by_their_bonds_alone": 180, "in_the_pure_crystal": 280}, "8 THz": {"by_the_defects": 140, "by_their_mass_alone": 76, "by_their_bonds_alone": 150, "in_the_pure_crystal": 360}, "12 THz": {"by_the_defects": 170, "by_their_mass_alone": 37, "by_their_bonds_alone": 170, "in_the_pure_crystal": 380}}}, "lowest_resonance": {"frequency_THz": 4.2}, "the_guest's_neighbours": [{"to": "3 O", "distance_Å": 1.89, "stretching_constant_eV_per_Å2": 17.9}, {"to": "3 O", "distance_Å": 2.05, "stretching_constant_eV_per_Å2": 5.8}], "Al's_neighbours_in_the_pure_crystal": [{"to": "3 O", "distance_Å": 1.86, "stretching_constant_eV_per_Å2": 6.4}, {"to": "3 O", "distance_Å": 1.97, "stretching_constant_eV_per_Å2": 1.6}], "principal_stiffnesses_against_moving_that_atom_alone_eV_per_Å2": {"Nb": [29.1, 37.7, 37.7], "Al in the pure crystal": [19.0, 21.7, 21.7]}}}, "agreement": "At 300 K, 1e20 of these defects per cm³ lower the mean conductivity by 28% in r²SCAN, 27% in HSE06 and 28% in PBEsol. So the methods agree closely on the added resistivity, whose largest value is 1.05 times the smallest. Beside that of the Al that it replaces, the guest's mean stiffness is 66% higher in r²SCAN, 73% higher in HSE06 and 67% higher in PBEsol. In every method the changes of mass and of the bonds scatter about equally. The lowest resonance is at 4.4 THz in r²SCAN, 4.5 THz in HSE06 and 4.2 THz in PBEsol.", "structure": {"host": {"cell_in_Å": {"r²SCAN": {"a": 4.754, "c": 12.98}, "HSE06": {"a": 4.751, "c": 12.973}, "PBEsol": {"a": 4.773, "c": 13.008}}, "sites_in_r²SCAN": [["Al", "12c", 0.0, 0.0, 0.1482], ["O", "18e", 0.3063, 0.0, 0.25]], "starting_structure": "a measured one from the Crystallography Open Database"}, "the_guest's_place_in_r²SCAN_as_fractions_of_the_cell": [0.0, 0.0, 0.143], "nearby_atoms_in_r²SCAN_in_Å_from_the_guest_with_x_along_a_and_y_in_the_plane_of_a_and_b": [["Nb", 0.0, 0.0, 0.0], ["O", 0.92, 1.45, -0.79], ["O", -1.72, 0.07, -0.79], ["O", 0.8, -1.52, -0.79], ["O", 1.48, 0.04, 1.41], ["O", -0.77, 1.27, 1.41], ["O", -0.71, -1.3, 1.41], ["Al", 0.0, 0.0, 2.83], ["Al", -2.47, 1.43, 0.57], ["Al", 0.0, -2.86, 0.57], ["Al", 2.48, 1.43, 0.57]]}, "notes": {"on all the methods": ["These values are for this defect alone, spread at random, with no clusters or precipitates. The higher concentrations may be far more than the crystal can dissolve.", "A charged defect comes with free carriers or with other defects that balance its charge, and their own scattering is left out, as is any heat that carriers conduct. For a shallow dopant, the free carriers can scatter more than the dopant does.", "The charge's pull on the ions is included only within the supercell. In 16 tests in r²SCAN, carrying it on to 11 Å by Coulomb's law typically raised the added resistivity by about 10% (from −4 to +21%), so it's probably a little low here, unless other charges screen that pull. The rates at the lowest frequencies typically rose by half, and at most nearly threefold, while some others fell. In 56 more tests it moved the lowest resonance by over 10% in about a tenth, and at most by a factor of two.", "Spin–orbit coupling is left out.", "In r²SCAN, the added resistivity at 1e20 per cm³ changes by 0.34% without the finest mesh of wavevectors, by relaxation times, and by 3.3% if the second neighbours' own force constants come from the strain alone.", "One of the pure crystal's shear moduli can be found from its long waves in two ways, which elasticity requires to agree. As speeds of sound, they differ by 7% in r²SCAN, probably from errors in the supercell's most distant force constants. ", "The pure crystal's own force constants and scattering rates were calculated once beforehand, in 304 core-hours, which the runs below leave out.", "VASP prints its BRMIX warning once in a charged cell's first, rough run, since that starts from neutral atoms' density. That one is harmless."]}, "run_times": ["r²SCAN relaxation in VASP, 2 runs (80 to 160 atoms): 250 to 659 s each on 16 vCPUs (AMD EPYC, Intel Xeon).", "r²SCAN force constants in VASP, 3 runs (80 to 160 atoms): 1,185 to 2,058 s each on 16 vCPUs (AMD EPYC, Intel Xeon).", "the change in the force constants, and the supercell's stability, 4 runs: 2 s each on 4 vCPUs (AMD EPYC, Intel Xeon).", "the T-matrix, and the Boltzmann equation in phono3py, 3 runs: 206 to 253 s each on 16 vCPUs (AMD EPYC, Intel Xeon).", "the scattering's phase shifts, for any resonances, 3 runs: 61 to 65 s each on 16 vCPUs (AMD EPYC, Intel Xeon).", "HSE06 relaxation in VASP (80 atoms): 834 s on 16 vCPUs (AMD EPYC).", "HSE06 force constants in VASP (80 atoms): 3,594 s on 16 vCPUs (AMD EPYC).", "PBEsol relaxation in VASP (80 atoms): 119 s on 16 vCPUs (AMD EPYC).", "PBEsol force constants in VASP (80 atoms): 430 s on 16 vCPUs (AMD EPYC)."]}